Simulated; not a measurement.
{"formula": "HgCdTeS", "space_group": "R3m", "property": "Seebeck coefficient against doping and temperature", "of": {"carriers": "holes"}, "method": {"name": "Boltzmann equation at a constant relaxation time, on HSE06's bands with spin–orbit coupling", "program": "The DFT code and BoltzTraP2 26.3.1", "known_error": "In our tests on five undoped semimetals at 300 K, it had the wrong sign in two, and missed the measured coefficients by 8 to 79 μV/K, while it gave another, Fe₂VAl, a false gap of about 1 eV. In later tests with the DFT code on ScAs and WSi₂, whose bands overlap by over 1 eV, it had the right signs, and missed their small coefficients by up to 7 μV/K. In our tests on 16 doped crystals with gaps under 1 eV in r²SCAN, it missed 66 measured coefficients by 20 μV/K in the median, and nine in ten by under 70. Our tests had bands that were fitted to HSE06's levels at fewer k-points."}, "notes": ["The undoped values hang on the gap, and the coefficient above all on the assumption that electrons and holes have the same relaxation time.", "Each mass is that of one parabolic band with as many holes and the same conductivity or Seebeck coefficient. Those are of the holes alone, and count the undoped crystal's own among them.", "While one sign of carrier conducts, the coefficient depends on how the relaxation time changes with energy, and not on its length. The second set of values has scattering in proportion to the density of states, which in doped crystals missed measurements by more, nearly always falling short, and sometimes had the wrong sign.", "The highest power factor is sought among the dopings of 10¹⁷ to 10²¹ per cm³ that give the coefficient the carriers' own sign, and leave the Fermi level within 0.5 eV of the gap.", "Doping only moves the Fermi level in the static crystal's bands, which is crude at 10²¹ per cm³. Phonon drag and polarons are left out, and whether the crystal can be so doped or so heated isn't calculated."], "caution": "Some of these results are doubtful; see the notes after them.", "structure": {"cell": {"a": 4.377, "c": 21.51}, "sites": [["Hg", "3a", 0, 0, 0], ["Cd", "3a", 0, 0, 0.482], ["Te", "3a", 0, 0, 0.6137], ["S", "3a", 0, 0, 0.1185]], "relaxed_in": "r²SCAN+rVV10", "starting_structure": "a calculated one from the Alexandria database"}, "values": {"net_doping_per_cm3": [1e+18, 1e+19, 1e+20, 1e+21], "seebeck_coefficient_microvolt_per_K": {"300 K": [111, 158, 60, null], "600 K": [8, 159, 108, null], "900 K": [-17, 70, 142, null]}, "seebeck_coefficient_with_scattering_by_density_of_states_microvolt_per_K": {"300 K": [-74, null, 20, null], "600 K": [-54, -75, 1, null], "900 K": [-52, -64, -40, null]}, "seebeck_coefficient_by_axis_microvolt_per_K": {"a": {"300 K": [128, 159, 61, null], "600 K": [39, 176, 110, null], "900 K": [21, 106, 145, null]}, "c": {"300 K": [null, 118, 15, null], "600 K": [-176, -103, 47, null], "900 K": [-185, -189, 13, null]}}, "conductivity_over_relaxation_time_1e18_per_ohm_m_s": {"300 K": [0.37, 1.5, 8.5, null], "600 K": [1.1, 1.4, 7.6, null], "900 K": [2.1, 2.1, 6.7, null]}, "conductivity_over_relaxation_time_by_axis_1e18_per_ohm_m_s": {"a": {"300 K": [0.51, 2.1, 12, null], "600 K": [1.3, 2.0, 11, null], "900 K": [2.5, 2.7, 9.9, null]}, "c": {"300 K": [0.089, 0.15, 0.5, null], "600 K": [0.46, 0.26, 0.43, null], "900 K": [1.1, 0.76, 0.43, null]}}, "undoped_seebeck_coefficient_microvolt_per_K": {"300 K": -13, "600 K": -19, "900 K": -27}, "undoped_seebeck_coefficient_with_scattering_by_density_of_states_microvolt_per_K": {"300 K": -52, "600 K": -50, "900 K": -51}, "undoped_seebeck_coefficient_by_axis_microvolt_per_K": {"a": {"300 K": 4, "600 K": 12, "900 K": 10}, "c": {"300 K": -141, "600 K": -176, "900 K": -184}}, "undoped_conductivity_over_relaxation_time_1e18_per_ohm_m_s": {"300 K": 0.35, "600 K": 1.1, "900 K": 2.1}, "undoped_conductivity_over_relaxation_time_by_axis_1e18_per_ohm_m_s": {"a": {"300 K": 0.46, "600 K": 1.4, "900 K": 2.5}, "c": {"300 K": 0.13, "600 K": 0.53, "900 K": 1.2}}, "undoped_carriers_of_each_sign_per_cm3": {"300 K": 5.3e+17, "600 K": 2.7e+18, "900 K": 7.1e+18}, "fermi_level_below_the_valence_band_top_eV": {"300 K": [-0.02, 0.04, 0.17, null], "600 K": [-0.08, -0.01, 0.15, null], "900 K": [-0.12, -0.07, 0.11, null]}, "conductivity_mass_in_electron_masses": {"300 K": [0.16, 0.19, 0.33, null], "600 K": [0.26, 0.27, 0.37, null], "900 K": [0.34, 0.35, 0.43, null]}, "seebeck_mass_in_electron_masses": {"300 K": [0.29, 0.32, 0.44, null], "600 K": [0.38, 0.39, 0.43, null], "900 K": [0.42, 0.42, 0.45, null]}, "highest_power_factor_over_relaxation_time_1e10_W_per_m_K2_s": {"300 K": 4.1, "600 K": 9.4, "900 K": 14}, "doping_at_that_power_factor_per_cm3": {"300 K": 3e+19, "600 K": 6e+19, "900 K": 1e+20}, "seebeck_coefficient_at_that_power_factor_microvolt_per_K": {"300 K": 112, "600 K": 135, "900 K": 131}, "gap_of_these_bands_eV": 0.0}, "ground_state": {"method": "r²SCAN+rVV10", "program": "dft", "energy_above_hull_meV_per_atom": 85, "magnetic_order": "none"}, "notes_on_the_results": {"notes": ["Those differ slightly, which adds to the error of any difference between the runs, and can by itself fail a check.", "HSE06's levels were calculated at every k-point. A rough fit to them, from r²SCAN's bands, served only to choose the first of those k-points.", "The bands have next to no gap or overlap, against next to no gap or overlap in r²SCAN with spin–orbit coupling. A narrow gap or an overlap can change much with the method, and these results with it.", "Within 0.3 eV of their top, the valence bands have maxima at a point near k = (0, 0, 0.19) (2 valleys, in one spin–orbit branch) and at Γ (one valley). Here k is in the reciprocal axes of the conventional cell. Valleys with a barrier of under 15 meV between them count as one. Where the coupling parts the spins, a valley that is named for a point may lie beside it. Where two bands cross, the interpolation can make the crossing look like a valley.", "The sums count the calculated bands' states within 1.2 eV of the band edges, with BoltzTraP2's limit on the Fermi function's argument (fd._FD_XMAX) set to 60. For the second set, our script finds the mean squared velocity at each energy in bins of 0.005 meV, on up to eight randomly shifted k-meshes.", "BoltzTraP2 interpolated the bands from 140 k-points that symmetry leaves distinct, and misses further points near the edges by about 7 meV. As a check, the sums were repeated with those further points in the interpolation, and on a coarser mesh of the interpolated bands, each time with other random shifts. That changes the given tables of Seebeck coefficients and conductivities by 9% or less, with a coefficient's size taken as at least 86 μV/K and at most 500. Any that it changes by over 10%, or doesn't give, is null, as is an axis's coefficient wherever its conductivity is. So is any mass or power factor that rests on one, or itself changes by over 10%, or whose best doping isn't settled.", "If the real crystal has a gap, even HSE06 may leave it too narrow or closed, since the structure was relaxed without one, which can move the bonds that set it.", "The undoped crystal's own electrons and holes change the coefficient by 10 μV/K or more up to 10¹⁸ per cm³ at 300 K, up to 10¹⁹ at 600 K and up to 10²⁰ at 900 K, and the second set's often at heavier doping and lower temperature too. Those values, of which some even have their sign reversed, hang on the gap, and on giving electrons and holes the same relaxation time.", "A Seebeck coefficient is also null where the Fermi level would lie over 0.5 eV beyond the gap, which wasn't calculated.", "The values without an axis are for grains of all orientations side by side. It can conduct under 5% as well along c as it does at best, so the coefficient there is of little use, and a few carriers of the other sign can set it.", "The remaining notes are on the crystal's structure and ground state.", "The ground state's bands, in r²SCAN+rVV10, touch or overlap only slightly, and that functional can close a real gap."]}, "run_times": {"this_property": ["r²SCAN single point, 2 runs (4 atoms): 4 s (108 k-points) and 26 s (2,048 k-points) on 4 vCPUs.", "r²SCAN single point with band energies, 3 runs (4 atoms, 392 k-points): from 9 s (bands at 3 k-points) to 36 s (bands at 663 k-points) on 4 vCPUs (AMD EPYC), summing to 62 s.", "r²SCAN+SOC single point with band energies, 6 runs (4 atoms, 500 k-points): from 11 s (bands at 9 k-points) to 16 s (bands at 68 k-points) on 16 vCPUs (AMD EPYC), summing to 80 s.", "Gaussian-process model of a hybrid's correction to the bands, 5 runs: 1 to 2 s each on 4 vCPUs (AMD EPYC), summing to 8 s.", "HSE06+SOC single point with band energies, 4 runs (4 atoms, 49 k-points, light settings): from 70 s (bands at 20 k-points) to 1.8 min (bands at 28 k-points) on 16 vCPUs (AMD EPYC), summing to 5.5 min.", "HSE06+SOC single point with band energies (4 atoms, 49 k-points, bands at 164 k-points, light settings): 47 min on 16 vCPUs (Intel Xeon).", "BoltzTraP2, band interpolation and Boltzmann transport, 3 runs (4 atoms, 6 bands): from 20 s to 42 s (both of those: 140 irreducible k-points) on 4 vCPUs (AMD EPYC), summing to 86 s.", "BoltzTraP2, band interpolation and search for valleys (4 atoms, 6 bands, 140 irreducible k-points): 16 s on 4 vCPUs (AMD EPYC).", "Together these used 14 vCPU-hours."]}}